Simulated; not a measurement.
{"formula": "Ba2TiSeS3", "space_group": "Immm", "property": "optical response and colour of a metal", "method": {"name": "r²SCAN+rVV10", "program": "dft", "known_error": "In our tests on 21 metals, its reflectance near 633 nm missed the measured one by 4 percentage points in the median, but by 19 to 28 in copper, TiN and AuAl₂, and in an earlier test by 38 in VN."}, "notes": ["The spectrum is that of independent particles, without local fields or spin–orbit coupling. The free electrons' damping isn't calculated, but taken as 0.1 eV. The transitions between bands are smeared by 0.1 eV, and their lifetimes, which would smooth peaks and dips, are left out.", "A reflectance is a flat surface's at normal incidence, and the colour is that of its mirror reflection in daylight. They and ε are means over polarisations. The film is free-standing and has that mean ε, and the sunlight is AM1.5G. The sphere is far smaller than the wavelength, and a value for a range is a mean over photon energy."], "caution": "Some of these results are doubtful; see the notes after them.", "values": {"unscreened_plasma_energy_of_free_electrons_eV": null, "polarisation_of_plasmon_and_onset": "none, as they are those of the mean ε", "lowest_plasmon_eV": null, "interband_onset_eV": null, "reflectance_percent": {"450 nm": 32, "550 nm": 42, "633 nm": 41, "650 nm": 39}, "permittivity_at_633_nm": {"ε1": 12, "ε2": 13}, "interband_ε2": {"0.5 eV": 3.4, "0.75 eV": 2.1, "1 eV": 1.4, "1.25 eV": 2.4, "1.5 eV": 5.2, "2 eV": 14, "3 eV": 4.2, "5 eV": 6.6}, "colour_CIELAB": {"L*": 70, "a*": -3, "b*": 12, "C*": 12}, "sunlight_absorbed_by_an_opaque_piece_percent": 66, "daylight_through_a_10_nm_film_percent": 37, "width_of_hyperbolic_range_eV": 0.0, "absorption_of_a_small_sphere_in_water_um2_per_um3": {"400 to 700 nm": 21, "700 to 1350 nm": 1.9}, "mean_interband_ε2_from_800_to_2500_nm": 2.6}, "structure": {"cell": {"a": 4.739, "b": 4.936, "c": 15.728}, "sites": [["Ba", "4i", 0, 0, 0.3554], ["Ti", "2a", 0, 0, 0], ["Se", "2d", 0.5, 0, 0.5], ["S", "2b", 0, 0.5, 0.5], ["S", "4i", 0, 0, 0.1589]], "relaxed_in": "r²SCAN+rVV10", "starting_structure": "a calculated one from the Alexandria database"}, "ground_state": {"method": "r²SCAN+rVV10", "program": "dft", "energy_above_hull_meV_per_atom": 78, "magnetic_order": "none"}, "notes_on_the_results": {"notes": ["In this method it is a semimetal, whose few free carriers depend on how the Fermi level is smeared. Their plasma energy comes out about 0.4 eV (0.5 along a, 0.5 along b and 0.0 along c), which is too rough to count as a value, and the plasmon gets none either.", "Up to 8 eV, the mean ε₂ of the transitions between bands has local peaks of 3.3 at 0.5 eV, 15 at 2.1 eV and 8.6 at 5.4 eV. It is already over 1 at 0.3 eV, the lowest energy that is looked at, so no onset is given.", "At 633 nm, by axis, ε is 14 + 16i along a, 11 + 16i along b and 11 + 6.5i along c. Depending on the polarisation, it reflects 45% along a, 45% along b and 33% along c, a contrast of 11 points by the unrounded values.", "Between 0.5 and 5 eV, a small sphere of it in water absorbs with its most prominent peak at 3.00 eV, where its cross-section for each volume is 38 μm² per μm³ and ε is −0.43 + 3.5i for the polarisation that absorbs most. The sphere's plasmon needs ε₁ near −3.5 and a small ε₂.", "From 6.93 eV to 7.58 eV, ε₁ is negative for one polarisation and positive for another, and that is the widest of several such stretches. But to count as hyperbolic it has to be larger in size than ε₂ in both, and no such range is 0.05 eV wide. Within that stretch it comes nearest at 7.36 eV, where ε is −0.30 + 4.5i along a, 0.26 + 4.0i along b and 1.7 + 3.6i along c.", "The remaining notes are on the crystal's structure and ground state.", "The ground state's bands, in r²SCAN+rVV10, touch or overlap only slightly, and that functional can close a real gap."]}, "run_times": {"this_property": ["r²SCAN+rVV10 single point with independent-particle optics (7 atoms, 336 k-points, 84-point k-mesh for the optics, 99 bands, k·p interpolation between the k-points): 38 s on 4 vCPUs (AMD EPYC)."]}}